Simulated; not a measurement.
{"formula": "CuAu2F8", "space_group": "P-1", "property": "relaxed structure and formation energy", "method": {"name": "r²SCAN+U+rVV10 (U = 3 eV on Cu)", "program": "our DFT code", "known_error": "On oxides, oxysalts and halides of mono- and divalent Cu in our tests, each left out of the fit of its elements' energies, it missed measured formation enthalpies by 0.02 eV per atom on average. Its competing phases and elements may have used any of our builds. Put on one zero, their energies agreed within 0.13 meV per atom in nine of ten, but about one magnetic run in fifty ended in another state."}, "notes": ["A learned potential took the relaxation's first steps, and DFT finished it. No distortion of lower symmetry was looked for, except any that an order of spins or orbitals brings, so the crystal may be unstable against one.", "The values with spin–orbit coupling rest on a further run, with no atom moved and the spins started along c. All the others leave it out. In our tests on six compounds, our DFT code and VASP differed by 0.01 eV per atom on average in the coupling's effect on the formation energy.", "The hull is built from a list of measured and predicted phases of these elements, in the same method. Most of those were relaxed by a learned potential and then loosely by DFT, which in a few left the potential's cell as it was.", "The energies of the metals with a U, and of O₂, F₂ and Cl₂, each have a shift that is fitted to measured formation enthalpies.", "A label such as F1 counts that element's sites, in the structure's order.", "The formation energy is relative to Cu's fitted energy, fcc Au and F₂'s fitted energy.", "Its gap is called direct or indirect in the zone of the magnetic cell, which is twice as large as the crystal's primitive cell and folds its bands.", "In our tests on five chlorides and bromides, the gap in r²SCAN with a U was up to 1.5 eV too narrow. We have tested no fluoride, whose gap may be several eV too narrow.", "With spin–orbit coupling a gap in r²SCAN+U+rVV10 is usually too narrow, so it needn't be nearer the real one than the gap without.", "r²SCAN+U+rVV10 can choose the wrong magnetic order, or give one to a crystal that really has none.", "Where Cu is beyond divalent, the gap and the moments can be false: r²SCAN with a U gave both to LaCuO₃, whose films are paramagnetic metals (Wang et al., arXiv:2504.07369, 2025)."], "caution": "Some of these results are doubtful; see the notes after them.", "values": {"formation_energy_eV_per_atom": -1.357, "energy_above_hull_meV_per_atom": 15, "band_gap_eV": 1.99, "gap_is_direct": false, "least_direct_gap_eV": 2.04, "density_g_per_cm3": 6.98, "volume_Å3_per_atom": 13.18, "magnetic_order": "antiferromagnetic", "kind_of_order_is_decided_in_this_method": true, "net_moment_μB_per_formula_unit": 0.0, "formation_energy_with_spin_orbit_eV_per_atom": -1.377, "band_gap_with_spin_orbit_eV": 1.84, "dimensions_of_bonding": 2, "is_polar": false, "nearest_neighbours_Å": {"Cu–F": 1.87, "Au–F": 1.91}, "neighbours": {"Cu": "6 F (2 at 1.87, 2 at 2.05 and 2 at 2.21 Å) [CuF₆ octahedron, uneven bonds, angles 72 to 108°]", "Au": "5 F (4 at 1.91 to 1.97 and 1 at 2.64 Å) [AuF₄ square; 1 more F at 2.90 Å]", "F1": "1 Au at 1.93 Å and 1 Cu at 2.21 Å (Au–F–Cu 132°)", "F2": "1 Cu at 1.87 Å and 1 Au at 1.97 Å (Cu–F–Au 129°)", "F3": "1 Au at 1.95 Å and 1 Cu at 2.05 Å (Au–F–Cu 125°)", "F4": "2 Au at 1.91 and 2.64 Å (103° apart)"}, "shortest_distances_of_other_pairs_Å": {"Cu–Au": 3.47, "Au–Au": 3.6}, "lowest_mixture_of_other_formulas": [{"formula": "CuAuF5", "space_group": "P-1", "share_of_atoms": 0.636, "formation_energy_eV_per_atom": -1.474, "structure_is_from": "the Materials Project"}, {"formula": "AuF3", "space_group": "P6_122", "share_of_atoms": 0.364, "formation_energy_eV_per_atom": -1.131, "structure_is_from": "the Materials Project"}], "energy_above_that_mixture_meV_per_atom": -7}, "structure": {"cell": {"a": 5.398, "b": 5.151, "c": 5.576, "alpha": 83.22, "beta": 71.2, "gamma": 82.31}, "sites": [["Cu", "1a", 0, 0, 0], ["Au", "2i", 0.3496, 0.2543, 0.3263], ["F", "2i", 0.0589, 0.247, 0.6382], ["F", "2i", 0.11, 0.2736, 0.1213], ["F", "2i", 0.3473, 0.7729, 0.9804], ["F", "2i", 0.4138, 0.7527, 0.4817]], "relaxed_in": "r²SCAN+U+rVV10 (U = 3 eV on Cu)", "before_relaxation": {"source": "a calculated one from the Alexandria database", "space_group": "P-1", "cell": {"a": 5.523, "b": 5.532, "c": 5.79, "alpha": 87.83, "beta": 71.36, "gamma": 82.23}, "sites": [["Cu", "1a", 0, 0, 0], ["Au", "2i", 0.3512, 0.2406, 0.3437], ["F", "2i", 0.0524, 0.2412, 0.638], ["F", "2i", 0.1278, 0.2521, 0.128], ["F", "2i", 0.3315, 0.7853, 0.9501], ["F", "2i", 0.4336, 0.7524, 0.4494]]}}, "notes_on_the_results": {"notes": ["The lowest orders that were compared lie within 1 meV per magnetic atom of each other, so in this method the crystal would order only below about 10 K, if at all, unless other pairs of spins couple more strongly.", "Through its 6 F, Cu shares corners with 6 Au. Through its 5 F, Au shares an edge with 1 Au, and corners with 3 Cu.", "The strongest bonds, judged by their lengths, form layers, and the shortest contact between those is F–F at 2.65 Å.", "The crystal lies 15 meV per atom above another structure of this formula, one built by analogy with a form of AgAu₂F₈, in space group P2_1/c. That structure has a formation energy of −1.372 eV per atom and 13.0 Å³ per atom, and is listed with 22 atoms in its primitive cell. On its own mesh of k-points, that structure's gap is 2.1 eV in r²SCAN+U+rVV10 (a full calculation may find another magnetic order, and a gap that differs by about 1 eV).", "Occupations of the d shells' natural orbitals, out of 1 for each spin, with U = 3 eV on Cu: Cu, majority 0.99 × 4, 0.98 and minority 1.00, 0.99 × 3, 0.20.", "The electrons with a U may settle in several states, and this is the lowest that a search found in this cell."]}, "run_times": {"relaxation_and_ground_state": ["The learned potential PET-MAD, first guess at the structure, which DFT may not use (11 atoms): 14 s on 4 vCPUs (AMD EPYC).", "Our DFT code, r²SCAN+U+rVV10 single point, 23 runs (spin-polarised): from 7 s (11 atoms, 80 k-points, light settings) to 23 s (22 atoms, 90 k-points, light settings) on 16 vCPUs (AMD EPYC), summing to 4.5 min.", "Our DFT code, r²SCAN+U+rVV10 single point (11 atoms, 72 k-points, light settings): 10 s on 4 vCPUs (AMD EPYC).", "Our DFT code, r²SCAN+U+rVV10 search for the lowest filling of the orbitals, 2 runs (spin-polarised, light settings): 19 s (11 atoms, 3×3×3 k-mesh) and 27 s (22 atoms, 12 k-points) on 4 vCPUs (AMD EPYC).", "Our DFT code, r²SCAN+U+rVV10 relaxation, 6 runs (spin-polarised): from 14 s (22 atoms, 48 k-points, 2 steps) to 48 s (22 atoms, 168 k-points, 2 steps) on 16 vCPUs (AMD EPYC), summing to 3.0 min.", "Our DFT code, r²SCAN+U+rVV10 single point with band energies, 4 runs (22 atoms, spin-polarised): from 12 s (24 k-points, bands at 16 k-points) to 57 s (168 k-points, bands at 151 k-points) on 16 vCPUs (AMD EPYC), summing to 2.2 min.", "Our DFT code, r²SCAN+U+rVV10+SOC single point with band energies, 2 runs (22 atoms, 24 k-points): 40 s (with a search for the band edges over many further k-points) and 41 s (bands at 16 k-points) on 16 vCPUs (AMD EPYC).", "Together these used 3.0 vCPU-hours."]}}